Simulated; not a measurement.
{"material": "amorphous Y₆₀Sr₄₀ oxynitride with 8% N", "family": "amorphous high-κ oxides", "design": {"base": "Y", "second": "Sr", "second_percent": 40, "third": null, "third_percent": 0, "fourth": null, "fourth_percent": 0, "nitrogen": 8}, "nominal_atomic_percent": {"N": 4.44, "O": 51.11, "Sr": 17.78, "Y": 26.67}, "method": "One cell of this glass, which learned potentials quenched from the melt and DFT then relaxed. One cell's values scatter about the glass's. Springs kept the hot anions from pairing. So fast a quench leaves more disorder than a real glass has, and the composition may really crystallise or unmix. VASP then calculated the cells in r²SCAN+rVV10 at one k-point, without spin. A cell counts as relaxed if no force is over 0.15 eV/Å. A learned potential proposes how the ions follow a strain or a field, and directions in which it slides are pinned. That can leave one cell's modulus a fifth too high. The moduli are Voigt's averages, an upper bound. Neighbours are counted within 1.32 times the cation's usual distance to its three nearest anions, and their means are over the cations. The mean bond length averages each kind of bond's median. The formation energy is from the elements' crystals and molecules, whose runs had their own cutoff and k-meshes, with no correction. The electrons' responses are plain r²SCAN's. The spectrum is of independent electrons on a finer mesh, with the empty bands raised by HSE06's shift. Tauc's line is fitted where α is 30,000 to 200,000 per cm, and no gap is given where it ends well below the cells' lowest transitions. The index is at 633 nm, from ε∞ in a finite field, with that spectrum's dispersion.", "check_against_measurements": {"summary": "Against measurements on dense films and bulk glasses of oxides and oxynitrides, this method's mean error, and its root-mean-square error in a change, were: density 1% low and 5% (45 cases); Young's modulus 18% low and 21% (29 cases); index 1% high and 3% (34 cases); dielectric constant κ 3% low and 37% (76 cases); Tauc gap 13% low and 23% (31 cases, and 1 with no value). Over amorphous materials of all sorts, they were 1% high and 2% for 50 bond lengths, and 1% high and 13% for 53 coordination numbers. No formation energy or thermal conductivity was compared.", "properties": {"density": {"bar": "met", "least_change_taken_as_resolved": "12%"}, "Young's modulus": {"bar": "missed, with an error in a change of 21% (23% among films), against a bar of 11% and 64% for predicting no change", "least_change_taken_as_resolved": "26%"}, "refractive index": {"bar": "missed, with an error in a change of 4.1% among films, against a bar of 3.5% and 19% for predicting no change", "least_change_taken_as_resolved": "7%"}, "dielectric constant κ": {"bar": "missed, with an error in a change of 37% (45% among films), against a bar of 15% and 90% for predicting no change", "least_change_taken_as_resolved": "57%"}, "Tauc gap": {"bar": "missed, with an error in a change of 23%, against a bar of 9% and 39% for predicting no change", "least_change_taken_as_resolved": "26%"}, "mean bond length": {"bar": "missed, with an error in a change of 2.7% among films, against a bar of 2% and 22% for predicting no change", "least_change_taken_as_resolved": "4%"}, "mean coordination number": {"bar": "missed, with an error in a change of 13% (15% among films), against a bar of 10% and 69% for predicting no change", "least_change_taken_as_resolved": "17%"}}}, "atoms_in_the_cell": {"N": 4, "O": 51, "Sr": 18, "Y": 26}, "density_g_per_cm3": 4.7, "youngs_modulus_gpa": 79.887, "mean_coordination": 5.523, "mean_bond_length_angstrom": 2.374, "formation_energy_ev_per_atom": -3.271, "static_dielectric_constant": 16.765, "refractive_index": 1.974, "tauc_gap_ev": 3.569, "bulk_modulus_gpa": 70.282, "shear_modulus_gpa": 30.478, "electronic_dielectric_constant": 3.731, "hse06_gap_between_levels_at_gamma_ev": 2.936, "failures": [], "structure_from_the_learned_potential": {"cubic_cell_side_angstrom": 11.929, "positions_angstrom": {"N": [[2.352, 4.393, 3.511], [7.461, 0.77, 4.462], [8.964, 8.806, 7.051], [9.32, 5.841, 9.258]], "O": [[4.188, 0.668, 11.427], [2.941, 11.453, 6.054], [11.457, 6.735, 1.637], [6.674, 3.701, 10.324], [1.599, 2.353, 5.653], [10.861, 3.207, 9.151], [4.725, 8.84, 0.25], [7.883, 10.989, 0.684], [0.614, 0.165, 3.729], [8.238, 0.85, 8.355], [4.613, 2.03, 6.757], [0.751, 3.819, 11.323], [11.477, 0.617, 11.491], [10.418, 0.497, 6.044], [6.694, 8.909, 2.574], [2.369, 1.573, 1.43], [8.831, 6.754, 3.561], [8.829, 3.352, 4.475], [1.091, 0.631, 8.195], [6.661, 4.504, 2.113], [3.091, 2.784, 9.184], [0.506, 10.118, 6.567], [3.751, 4.156, 0.487], [7.115, 6.945, 0.311], [10.921, 10.239, 9.192], [1.71, 10.034, 10.964], [2.239, 9.251, 1.908], [8.467, 8.76, 10.312], [3.44, 10.792, 8.759], [5.495, 4.471, 4.672], [6.605, 1.749, 1.487], [5.79, 10.159, 6.489], [11.227, 9.573, 1.213], [9.241, 10.161, 3.823], [2.324, 6.707, 11.211], [11.381, 2.647, 2.285], [9.503, 4.416, 0.64], [11.583, 8.38, 4.612], [6.073, 10.467, 10.26], [4.475, 2.238, 3.535], [2.269, 8.318, 8.004], [8.894, 2.108, 11.12], [11.48, 7.453, 10.523], [4.964, 11.084, 2.786], [3.338, 8.308, 5.052], [4.765, 6.693, 2.827], [3.322, 5.292, 6.673], [6.387, 6.865, 6.271], [4.847, 6.231, 9.27], [7.695, 3.59, 7.281], [0.814, 5.652, 8.158]], "Sr": [[5.264, 3.897, 8.327], [10.23, 4.726, 2.894], [1.573, 9.808, 4.135], [1.031, 3.267, 7.869], [1.437, 5.289, 1.211], [7.038, 7.028, 8.689], [7.326, 8.791, 5.206], [5.099, 0.229, 5.134], [1.025, 11.454, 1.095], [7.417, 10.536, 8.254], [8.235, 5.353, 5.807], [10.007, 10.638, 11.473], [10.63, 0.766, 9.045], [4.763, 6.276, 11.632], [10.133, 0.829, 3.58], [6.856, 0.766, 10.917], [9.463, 6.689, 11.771], [1.196, 7.023, 6.09]], "Y": [[3.292, 0.887, 8.032], [8.647, 3.612, 9.22], [3.529, 3.425, 5.41], [1.394, 2.344, 3.24], [1.121, 10.213, 8.783], [8.45, 1.675, 6.304], [2.702, 2.634, 11.334], [4.519, 0.983, 1.715], [4.34, 4.434, 2.571], [7.528, 3.521, 0.354], [0.78, 0.335, 5.98], [7.348, 11.05, 2.765], [10.895, 2.614, 0.041], [10.371, 9.95, 5.85], [10.411, 8.328, 2.861], [3.937, 10.476, 10.84], [11.479, 5.305, 9.819], [10.028, 8.211, 8.931], [2.719, 6.509, 9.022], [6.898, 9.176, 11.849], [3.761, 9.598, 6.852], [0.93, 8.297, 0.165], [4.333, 8.91, 2.384], [6.819, 2.786, 3.63], [6.976, 6.662, 2.42], [4.583, 6.42, 5.251]]}}, "structure_relaxed_by_dft": {"cubic_cell_side_angstrom": 11.893, "positions_angstrom": {"N": [[2.353, 4.38, 3.52], [7.432, 0.743, 4.47], [8.931, 8.775, 7.0], [9.276, 5.83, 9.25]], "O": [[4.166, 0.663, 11.372], [2.933, 11.422, 6.05], [11.421, 6.714, 1.611], [6.633, 3.671, 10.296], [1.596, 2.335, 5.64], [10.827, 3.2, 9.151], [4.708, 8.794, 0.252], [7.853, 10.963, 0.658], [0.603, 0.162, 3.727], [8.196, 0.865, 8.359], [4.613, 2.009, 6.749], [0.76, 3.82, 11.294], [11.46, 0.619, 11.441], [10.385, 0.488, 6.047], [6.681, 8.886, 2.561], [2.361, 1.575, 1.431], [8.818, 6.727, 3.539], [8.835, 3.319, 4.472], [1.088, 0.621, 8.181], [6.654, 4.489, 2.123], [3.068, 2.805, 9.148], [0.52, 10.052, 6.547], [3.759, 4.117, 0.493], [7.097, 6.925, 0.313], [10.867, 10.221, 9.149], [1.691, 10.01, 10.938], [2.237, 9.226, 1.891], [8.431, 8.747, 10.261], [3.411, 10.743, 8.741], [5.481, 4.453, 4.673], [6.604, 1.738, 1.496], [5.77, 10.128, 6.499], [11.186, 9.543, 1.197], [9.231, 10.137, 3.791], [2.314, 6.666, 11.172], [11.351, 2.636, 2.261], [9.489, 4.414, 0.609], [11.55, 8.345, 4.584], [6.036, 10.426, 10.217], [4.468, 2.223, 3.532], [2.273, 8.266, 7.986], [8.86, 2.098, 11.096], [11.455, 7.468, 10.469], [4.948, 11.059, 2.759], [3.347, 8.302, 5.01], [4.751, 6.665, 2.814], [3.318, 5.27, 6.681], [6.351, 6.86, 6.238], [4.839, 6.236, 9.238], [7.667, 3.589, 7.259], [0.778, 5.637, 8.118]], "Sr": [[5.252, 3.903, 8.287], [10.21, 4.721, 2.868], [1.561, 9.769, 4.112], [1.014, 3.254, 7.846], [1.443, 5.269, 1.226], [7.021, 7.026, 8.657], [7.288, 8.786, 5.187], [5.071, 0.219, 5.12], [1.019, 11.419, 1.09], [7.412, 10.492, 8.239], [8.208, 5.353, 5.79], [9.977, 10.615, 11.422], [10.596, 0.763, 9.004], [4.75, 6.247, 11.592], [10.098, 0.846, 3.583], [6.827, 0.77, 10.85], [9.43, 6.692, 11.726], [1.176, 7.017, 6.074]], "Y": [[3.293, 0.881, 8.036], [8.616, 3.603, 9.201], [3.52, 3.41, 5.405], [1.389, 2.33, 3.242], [1.11, 10.163, 8.766], [8.418, 1.675, 6.295], [2.683, 2.618, 11.297], [4.512, 0.994, 1.698], [4.335, 4.414, 2.573], [7.506, 3.514, 0.354], [0.786, 0.321, 5.975], [7.326, 11.03, 2.745], [10.863, 2.613, 0.018], [10.343, 9.925, 5.815], [10.369, 8.305, 2.848], [3.913, 10.421, 10.817], [11.441, 5.3, 9.81], [9.999, 8.181, 8.879], [2.705, 6.445, 8.978], [6.871, 9.151, 11.804], [3.743, 9.563, 6.843], [0.923, 8.263, 0.167], [4.321, 8.879, 2.392], [6.814, 2.772, 3.632], [6.957, 6.646, 2.419], [4.554, 6.398, 5.23]]}}, "run_times": ["melt and quench on the learned potential PET-MAD-S 1.6 (with VASP's single points, to correct its pressure), 6 runs (97 to 101 atoms): 6,452 to 10,009 s each on 4 vCPUs (AMD EPYC).", "r²SCAN+rVV10 relaxation in VASP, 6 runs (97 to 101 atoms): 410 to 2,840 s each on 16 vCPUs (AMD EPYC).", "r²SCAN response to a field in VASP, 4 runs (97 to 101 atoms): 2,995 to 5,240 s each on 16 vCPUs (AMD EPYC).", "r²SCAN+rVV10 force constants in VASP, 4 runs (97 to 101 atoms): 699 to 1,219 s each on 16 vCPUs (AMD EPYC, Intel Xeon).", "r²SCAN+rVV10 elastic constants in VASP, 6 runs (97 to 101 atoms): 1,110 to 1,908 s each on 16 vCPUs (AMD EPYC).", "HSE06 levels in VASP, 4 runs (97 to 101 atoms): 392 to 813 s each on 16 vCPUs (AMD EPYC, Intel Xeon).", "r²SCAN optical spectrum in VASP, 4 runs (97 to 101 atoms): 1,284 to 1,850 s each on 16 vCPUs (AMD EPYC)."]}